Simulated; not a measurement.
{"formula": "Rb2AgI3", "space_group": "Pnma", "property": "orbital make-up of the electronic states", "method": {"name": "r²SCAN+rVV10, with Löwdin's projections of the states", "program": "our DFT code", "known_error": "In our tests on 61 crystals, our DFT code and VASP agreed within 0.05 eV on a centre and 1 point on a share nine times in ten, but another choice of orbitals often changes a share by 10 to 60% of itself, and typically moves a centre by 0.1 eV, or by 0.3 for an early metal's d and 0.7 for a metal's p."}, "notes": ["Our DFT code projects the states on free atoms' orbitals, made orthogonal by Löwdin's method, and our own script averages over energy, so counts and shares are approximate.", "A shell's centre is the mean energy of the middle 80% of its filled states, over all its element's atoms, and its marks are the means around their 10% and 90% points. Its count includes its share of the bonds, so a formally empty shell has one too.", "Energies are from the valence-band top, and states are counted down to −12 eV, or −17 for Rb 4p and I 5p. A shell may have gaps between its marks, so its centre is a mean and needn't be a level. Weight in a distant band can pull a mark far out, and the centre too.", "The shares of the highest filled and the lowest empty state are means over any states that are degenerate with them. Those within 0.3 eV can differ, since a flatter band nearby can outweigh that state.", "These states are calculated without spin–orbit coupling, which would split I 5p and Rb 4p.", "The remaining notes are on the crystal's structure and ground state.", "r²SCAN+rVV10 puts Cu's and Ag's filled d levels too high, so such a compound's gap is typically 1 to 2 eV too narrow, and can close.", "With spin–orbit coupling a gap in r²SCAN+rVV10 is usually too narrow, so it needn't be nearer the real one than the gap without."], "caution": "Some of these results are doubtful; see the notes after them.", "structure": {"cell": {"a": 10.134, "b": 4.869, "c": 19.846}, "sites": [["Rb", "4c", 0.0755, 0.25, 0.2104], ["Rb", "4c", 0.2541, 0.25, 0.9585], ["Ag", "4c", 0.1362, 0.25, 0.6365], ["I", "4c", 0.1925, 0.25, 0.7771], ["I", "4c", 0.3847, 0.25, 0.5706], ["I", "4c", 0.498, 0.25, 0.1016]], "relaxed_in": "r²SCAN+rVV10", "starting_structure": "a measured one from the Crystallography Open Database"}, "values": {"filled_shells": {"Rb 4p": {"electrons_per_atom": 6.0, "centre_eV": -10.03, "lower_mark_eV": -10.2, "upper_mark_eV": -9.9}, "Ag 4d": {"electrons_per_atom": 10.0, "centre_eV": -2.54, "lower_mark_eV": -3.2, "upper_mark_eV": -0.7}, "I 5p": {"electrons_per_atom": 5.6, "centre_eV": -1.33, "lower_mark_eV": -3.0, "upper_mark_eV": -0.3}}, "shares_within_0.3_eV_of_the_valence_band_top_percent": {"I 5p": 78, "Ag 4d": 20, "the rest": 2}, "shares_within_0.3_eV_of_the_conduction_band_bottom_percent": {"I 5p": 10, "the rest": 90}, "shares_of_the_highest_filled_state_percent": {"I 5p": 79, "Ag 4d": 19, "the rest": 1}, "shares_of_the_lowest_empty_state_percent": {"I 5p": 6, "the rest": 94}}, "ground_state": {"method": "r²SCAN+rVV10", "program": "our DFT code", "energy_above_hull_meV_per_atom": 0, "magnetic_order": "none"}, "notes_on_the_results": {"notes": ["The highest energy at which Rb 4p holds most of the states is −9.77 eV, and the next band begins 6.40 eV above that.", "The rest of the states lies in shells that aren't named, such as most elements' outer s, or in no orbital, as between the atoms. At the conduction-band bottom it is so large that the named shells are a poor description. Most metals' empty p shells aren't projected on, so their neighbours' counts and shares take in part of that weight.", "The remaining notes are on the crystal's structure and ground state.", "The ground state's band edges weren't searched for again with spin–orbit coupling, so its gap with that may be too wide."]}, "run_times": {"this_property": ["Our DFT code, r²SCAN+rVV10 single point with density of states (24 atoms, 45 k-points, 216-point k-mesh for the density of states): 2.0 min on 16 vCPUs (AMD EPYC)."]}}